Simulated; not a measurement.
{"formula": "La2Ir4BiSb3", "space_group": "P-4m2", "property": "Bader charges", "method": {"name": "r²SCAN, with Bader's analysis of the density", "program": "our DFT code", "known_error": "In our tests on over 100 crystals, our DFT code's and VASP's mean charges of an element differed by 0.01 e in the median, and by about 0.3 e at most, in perchlorates, where our DFT code's match a calculation with all the electrons."}, "notes": ["Sites are numbered by element in the order of the structure's list, and are given only where an element's atoms differ by 0.05 e or more.", "A Bader charge is not an oxidation state: in a salt it's usually smaller, and in an alloy it also counts how the atoms share the space.", "Our own script averages the atoms' charges, and gives any maximum of the density on a bond between two like atoms of a non-metal or metalloid to those atoms.", "Electrons between the atoms, as in an electride, count as an atom's unless the density has a maximum there.", "The values leave out spin–orbit coupling.", "The remaining notes are on the crystal's structure and ground state.", "The magnetic orders were compared without spin–orbit coupling, which is strong on Ir, and can change which is lowest.", "r²SCAN can give a metal moments that are too large, or that the real one lacks, and can choose the wrong order."], "caution": "The crystal's structure or ground state is in some doubt; see the notes after the results.", "values": {"mean_charges_e": {"La": 1.63, "Ir": -1.13, "Bi": 0.38, "Sb": 0.3}, "charges_of_unlike_sites_e": {"Ir1": -0.97, "Ir2": -0.98, "Ir3": -1.29}, "mean_basin_volumes_Å3": {"La": 22.3, "Ir": 23.9, "Bi": 21.5, "Sb": 20.7}}, "structure": {"cell": {"a": 4.584, "c": 10.646}, "sites": [["La", "2g", 0, 0.5, 0.2411], ["Ir", "1a", 0, 0, 0], ["Ir", "1b", 0.5, 0.5, 0], ["Ir", "2g", 0, 0.5, 0.6302], ["Bi", "1c", 0.5, 0.5, 0.5], ["Sb", "1d", 0, 0, 0.5], ["Sb", "2g", 0, 0.5, 0.8711]], "relaxed_in": "r²SCAN", "starting_structure": "a calculated one from the Alexandria database"}, "ground_state": {"method": "r²SCAN", "program": "our DFT code", "energy_above_hull_meV_per_atom": 74, "magnetic_order": "ferromagnetic", "kind_of_order_is_decided_in_this_method": false}, "notes_on_the_results": {"notes": ["The remaining notes are on the crystal's structure and ground state.", "The magnetic order is undecided, since the lowest states are too close to rank with confidence."]}, "run_times": {"this_property": ["Our DFT code, r²SCAN single point with Bader charges (10 atoms, 512 k-points, spin-polarised): 39 s on 16 vCPUs (AMD EPYC)."]}}